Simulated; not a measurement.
{"subject": "Segregation of O in place of N to the (10-12) twin boundary of TaN (WC type)", "series": ["Guests in place of N at the (10-12) twin boundary of TaN (WC type), in which the guest changes", "O in place of N at the grain boundaries of TaN (WC type), in which the boundary changes"], "method": "Plane-wave PAW r²SCAN, at a cutoff of 540 eV, with no spin–orbit coupling, zero-point energy or entropy. The periodic cell has 176 sites and one guest for every 0.69 nm² of the boundary, 8.3 Å from its images. Its size is fixed, and its second boundary, whose atoms are held, is 14.3 Å away. The learned potential PET-MAD proposed forms at the boundary from 39 starts. r²SCAN relaxed 5 of those forms, mostly the likeliest to be lowest. The perfect crystal, in a cell of 128 sites, was searched likewise. Throughout, the perfect crystal included, the guest replaces one N atom. It may prefer another sort of site, which isn't compared here. A guest beside a vacancy wasn't tried, and a large one may lie lower there. Relaxations ran to 0.015 eV/Å, looser than the program's default, on 5 k-points with a Gaussian smearing of 0.25 eV. Each energy is a single point on 29 k-points, at a smearing of 0.15 eV, with a search for lower electronic states, extrapolated to no smearing. In those the program solves a few k-points and interpolates to the rest, which isn't its default, and the search's trials take a coarser mesh. The other cells' meshes are about as dense. The other methods are such single points on r²SCAN's lowest structures, scaled to their own volume of TaN: PBEsol (510 eV, lengths × 0.9954) and RPBE (510 eV, lengths × 1.0098). Neighbours are an element's atoms up to 1.25 times as far as its nearest. A segregation energy is a form's energy less that of the guest's lowest form in the perfect crystal, so a negative one means that the boundary binds it. Whether the guest would dissolve or precipitate isn't tested.", "known_errors": "In our tests on 6 cases in conducting compounds, twice the area moved the lowest segregation energy by 0.03 eV on average (3% of the mean size, and at most 0.05 eV), and the change in the work of separation by 0.02 eV on average (2% of the mean size, and at most 0.03 eV). Harder searches on other potentials found a form over 0.05 eV lower, in the bulk or at the boundary, in 1 of 20 random cases, and on the faces in 1 of 20. The wider cells were of NiAl, RuAl and TiN, the searches were in those, ZrN and TaN, and neither had a silicide or an antisite.", "lab_check": "Too few measurements could be compared to pass or fail our segregation energies in conducting compounds. Against the only one, a loosely measured free energy in NiAl, r²SCAN bound the guest too strongly, by 438% of the measured size.", "clean_boundary": {"method": "r²SCAN", "crystal": "WC type", "disorientation_deg": 82.25, "energy_J_m2": 1.331, "excess_volume_A": 0.49, "work_of_separation_J_m2": 5.27, "roomiest_hole_radius_A": 2.19, "roomiest_hole_radius_in_the_bulk_A": 1.84, "repeat_in_coincidence_cells": 1, "found_by": "A search of 13,492 trials on interatomic potentials, ranked by the learned PET-MAD, varied the grains' slide, the boundary's number of atoms and its repeat, at the crystal's composition. r²SCAN relaxed the lowest candidates, and this is the lowest of those that ended soundly, or the simplest that ties with it."}, "in_the_perfect_crystal": [{"form": "in place of N", "r²SCAN": {"site_without_the_guest": {"neighbours": "6 Ta at a mean 2.23 Å and 8 N at a mean 2.92 Å", "Voronoi_volume_A3": 10.8}, "guest_to_neighbours_A": {"Ta": [2.25, 2.25, 2.25, 2.25, 2.25, 2.25], "N": [2.88, 2.88, 2.92, 2.92, 2.92, 2.92, 2.92, 2.92]}, "guest_Voronoi_volume_A3": 11.0, "largest_move_of_the_host_A": 0.03, "guest_Bader_charge_e": -1.33}}], "at_the_boundary": [{"form": "in place of N, 2.8 Å from the plane (the roomiest site)", "such_places_per_nm2": 5.82, "r²SCAN": {"site_without_the_guest": {"neighbours": "5 Ta at a mean 2.20 Å and 9 N at a mean 2.96 Å", "Voronoi_volume_A3": 11.7}, "guest_to_neighbours_A": {"Ta": [2.17, 2.17, 2.23, 2.31, 2.31], "N": [2.8, 2.9, 2.9, 2.92, 2.92, 2.99, 2.99, 3.02, 3.03]}, "guest_Voronoi_volume_A3": 12.0, "largest_move_of_the_host_A": 0.05, "guest_Bader_charge_e": -1.32, "segregation_energy_eV": -1.27}}, {"form": "in place of N, 0.2 Å from the plane", "such_places_per_nm2": 5.82, "r²SCAN": {"site_without_the_guest": {"neighbours": "5 Ta at a mean 2.20 Å and 8 N at a mean 2.90 Å", "Voronoi_volume_A3": 11.2}, "guest_to_neighbours_A": {"Ta": [2.13, 2.19, 2.2, 2.39, 2.39], "N": [2.69, 2.7, 2.7, 2.93, 2.93, 2.97, 2.97, 3.2]}, "guest_Voronoi_volume_A3": 11.7, "largest_move_of_the_host_A": 0.14, "guest_Bader_charge_e": -1.34, "segregation_energy_eV": -1.2}}, {"form": "in place of N, 1.8 Å from the plane (the tightest site)", "such_places_per_nm2": 5.82, "r²SCAN": {"site_without_the_guest": {"neighbours": "5 Ta at a mean 2.12 Å and 7 N at a mean 2.81 Å", "Voronoi_volume_A3": 10.3}, "guest_to_neighbours_A": {"Ta": [2.07, 2.09, 2.16, 2.16, 2.31], "N": [2.67, 2.67, 2.67, 2.83, 2.83, 2.92, 2.92]}, "guest_Voronoi_volume_A3": 10.5, "largest_move_of_the_host_A": 0.06, "guest_Bader_charge_e": -1.34, "segregation_energy_eV": -0.94}}, {"form": "in place of N, 1.6 Å from the plane", "such_places_per_nm2": 5.82, "r²SCAN": {"site_without_the_guest": {"neighbours": "5 Ta at a mean 2.12 Å and 6 N at a mean 2.90 Å", "Voronoi_volume_A3": 11.1}, "guest_to_neighbours_A": {"Ta": [2.14, 2.16, 2.16, 2.16, 2.16], "N": [2.7, 2.72, 2.93, 2.93, 3.03, 3.03]}, "guest_Voronoi_volume_A3": 11.5, "largest_move_of_the_host_A": 0.06, "guest_Bader_charge_e": -1.38, "segregation_energy_eV": -0.82}}, {"form": "in place of N, 2.8 Å from the plane", "such_places_per_nm2": 5.82, "r²SCAN": {"site_without_the_guest": {"neighbours": "6 Ta at a mean 2.25 Å and 8 N at a mean 2.94 Å", "Voronoi_volume_A3": 11.0}, "guest_to_neighbours_A": {"Ta": [2.24, 2.25, 2.25, 2.26, 2.35, 2.35], "N": [2.85, 2.85, 2.89, 2.92, 2.92, 2.93, 2.93, 3.15]}, "guest_Voronoi_volume_A3": 11.3, "largest_move_of_the_host_A": 0.06, "guest_Bader_charge_e": -1.35, "segregation_energy_eV": -0.41}}], "lowest_form": {"segregation_energy_eV": {"r²SCAN": -1.27, "PBEsol": -1.18, "RPBE": -1.2}, "agreement": "The methods agree on the sign. In r²SCAN, PBEsol and RPBE the boundary binds the guest. They span 0.09 eV, or 7% of the largest."}, "cohesion": {"method": "The cell is parted at the weakest cut that was found for the clean boundary (others may be as weak) by 13 Å of vacuum, with a dipole correction, and relaxed. The change in the work of separation is the guest's energy on the faces less that in its lowest form at the boundary (Rice and Wang's measure), so a positive one strengthens it and a negative one embrittles it. This is ideal brittle parting, with no plasticity, and it matters only as far as the guest gathers there. r²SCAN relaxed 4 of the potential's forms on the faces.", "lab_check": "Too few measurements could be compared to pass or fail our changes to cohesion in conducting compounds. r²SCAN had the right sign for 0 of 2 guests that mechanical tests find to strengthen NiAl's boundaries, or for 2 of 2 with the guest left where the cut finds it. No other compound was checked.", "doubts": ["Some of these results are doubtful; see the notes after them."], "with_the_guest_in_its_lowest_form_on_or_just_under_either_face": {"form": "in place of N, 0.5 Å beyond the outermost plane of a face that ends in N", "r²SCAN": {"site_without_the_guest": {"neighbours": "3 Ta at a mean 2.05 Å"}, "guest_off_that_site_A": 1.09, "guest_to_neighbours_A": {"Ta": [1.9, 1.9]}, "largest_move_of_the_host_A": 0.1, "guest_Bader_charge_e": -1.15, "change_in_work_function_eV": -0.08, "segregation_energy_eV": -2.63}, "change_in_work_of_separation_eV_per_guest": {"r²SCAN": -1.36, "PBEsol": -1.37, "RPBE": -1.46}, "at_this_coverage": {"r²SCAN": {"J_m2": -0.32, "percent_of_the_clean_work": -6.0}}, "agreement": "The methods agree on the sign. In r²SCAN, PBEsol and RPBE it lowers the work of separation of the boundary. They span 0.10 eV, or 7% of the largest."}, "with_the_guest_left_where_that_cut_finds_it": "That cut misses the guest, which stays 2.0 Å under a face.", "notes_on_the_results": {"doubts": ["In r²SCAN, PBEsol and RPBE, on the faces, the cell without the guest is magnetic, and the guest can change its moments."]}}, "structure": {"about": "The lowest form at the boundary, relaxed in r²SCAN, in Å, from the guest outwards. The boundary is normal to z.", "cell": [[5.873, 5.847, 0.0], [-5.873, 5.847, 0.0], [0.0, 0.0, 28.58]], "atoms": "O 0.00 0.00 0.00; Ta 1.48 -0.05 1.59; Ta -1.48 -0.05 1.59; Ta 0.00 2.21 0.34; Ta 1.50 -1.41 -1.04; Ta -1.50 -1.41 -1.04; N 0.00 1.40 2.42; N -1.47 -2.21 1.18; N 1.47 -2.21 1.18; N 2.92 -0.01 0.00; N -2.92 -0.01 0.00; N 1.47 0.01 -2.61; N -1.47 0.01 -2.61; N 1.46 2.36 -1.20; N -1.46 2.36 -1.20; Ta 0.00 1.80 -2.64; Ta 0.00 -2.26 2.84; Ta 2.93 2.18 0.33; Ta -2.93 2.18 0.33; Ta 0.00 -3.66 0.32; Ta 0.00 -0.97 -3.83; N 1.47 -3.49 -1.21; N -1.47 -3.49 -1.21; N -1.47 -0.81 3.67; N 1.47 -0.81 3.67; N -2.94 1.40 2.42; N 2.94 1.40 2.42; N 1.46 3.63 1.19; N -1.46 3.63 1.19; Ta 2.93 1.76 -2.61; Ta -2.93 1.76 -2.61; Ta -1.47 1.37 4.09; Ta 1.47 1.37 4.09; Ta 0.00 3.59 2.84; Ta 2.94 -2.26 2.84; Ta -2.94 -2.26 2.84; Ta 4.40 -0.05 1.56; Ta -4.40 -0.05 1.56; N 0.00 1.17 -4.57; Ta 4.41 -1.38 -1.02; Ta -4.41 -1.38 -1.02; Ta 0.00 -4.11 -2.61; Ta 2.94 -0.97 -3.83; Ta -2.94 -0.97 -3.83; N 0.00 -4.44 2.42; N 4.40 0.01 -2.61; N -4.40 0.01 -2.61; Ta 0.00 -0.85 5.35; N 2.94 1.17 -4.57; N -2.94 1.17 -4.57; N 0.00 2.82 4.94; N 0.00 -3.03 4.93; N -4.40 -0.81 3.68; N 4.41 -0.81 3.68; N 0.00 5.83 0.00; N -1.47 -1.07 -5.56; N 1.47 -1.07 -5.56; Ta 1.47 2.60 -5.16; Ta -1.47 2.60 -5.16; Ta -2.94 -0.85 5.35; Ta 2.94 -0.85 5.35; Ta -4.41 1.37 4.09; Ta 4.41 1.37 4.09; Ta 0.00 4.87 -3.84; Ta -1.47 -3.24 -5.15; Ta 1.47 -3.24 -5.15; N -1.47 0.60 6.18; N 1.47 0.60 6.18; N -2.94 2.82 4.94; N 2.94 2.82 4.94; Ta 0.00 0.37 -6.45; N 0.00 -4.68 -4.57; Ta 2.94 0.37 -6.45; Ta -2.94 0.37 -6.45; N -4.40 -1.07 -5.57; N 4.40 -1.07 -5.57; N 0.00 2.56 -6.85; Ta 0.00 5.00 5.35; Ta -1.47 2.79 6.61; Ta 1.47 2.79 6.61; Ta -1.47 -3.06 6.61; Ta 1.47 -3.06 6.61; N 0.00 -3.29 -6.85; N 0.00 -1.62 7.44; N -4.40 0.60 6.18; N 4.40 0.60 6.18; Ta 0.00 0.58 7.85; N -2.94 2.56 -6.85; N 2.94 2.56 -6.85; Ta 1.47 -1.85 -7.68; Ta -1.47 -1.85 -7.68; N -2.94 -1.62 7.44; N 2.94 -1.62 7.44; N -1.47 0.34 -8.11; N 1.47 0.34 -8.11; Ta -2.94 0.58 7.85; Ta 2.94 0.58 7.85; Ta 0.00 -5.48 -6.45; N 0.00 4.23 7.44; Ta 1.47 4.00 -7.68; Ta -1.47 4.00 -7.68; N 1.47 2.01 8.72; N -1.47 2.01 8.72; Ta 0.00 1.79 -8.95; N -4.40 0.34 -8.11; N 4.40 0.34 -8.11; Ta -1.47 -1.67 9.14; Ta 1.47 -1.67 9.14; Ta 0.00 -5.27 7.85; N 0.00 -1.87 -9.35; Ta 2.94 1.79 -8.95; Ta -2.94 1.79 -8.95; N -1.47 -3.84 8.72; N 1.47 -3.84 8.72; N 0.00 -0.23 9.73; Ta 0.00 -4.05 -8.95; N -2.94 -1.87 -9.35; N 2.94 -1.87 -9.36; Ta 1.47 4.18 9.14; Ta -1.47 4.18 9.14; N -2.94 -0.23 9.73; N 2.94 -0.23 9.73; N 0.00 3.98 -9.36; Ta -1.47 -0.42 -10.20; Ta 1.47 -0.42 -10.20; Ta 0.00 1.91 10.46; N -1.47 1.76 -10.61; N 1.47 1.76 -10.61; Ta -2.94 1.91 10.46; Ta 2.94 1.91 10.46; Ta 4.40 -0.42 -10.20; Ta -4.40 -0.42 -10.20; Ta 0.00 -3.94 10.46; N 0.00 5.62 9.73; N -1.47 -4.09 -10.61; N 1.47 -4.09 -10.61; Ta 0.00 -0.82 11.68; Ta 0.00 -2.64 -11.45; N -1.47 0.93 11.67; N 1.47 0.93 11.67; N 0.00 -0.45 -11.87; Ta 0.00 3.21 -11.45; Ta -2.94 -0.82 11.68; Ta 2.94 -0.82 11.68; Ta -2.94 -2.64 -11.45; Ta 2.94 -2.64 -11.45; N -2.94 -0.45 -11.87; N 2.94 -0.45 -11.87; N -4.40 0.93 11.67; N 4.40 0.93 11.67; Ta 0.00 5.03 11.68; Ta -1.47 1.00 -12.73; Ta 1.47 1.00 -12.73; N 0.00 5.39 -11.87; N -1.47 -1.42 13.08; N 1.47 -1.42 13.08; N -1.47 -2.68 -13.10; N 1.47 -2.68 -13.10; Ta -4.40 1.00 -12.73; Ta 4.41 1.00 -12.73; Ta -1.47 2.33 13.26; Ta 1.47 2.33 13.26; N -1.47 3.17 -13.10; N 1.47 3.17 -13.10; Ta -1.47 -3.52 13.26; Ta 1.47 -3.52 13.26; N -4.40 -1.42 13.08; N 4.41 -1.42 13.08; Ta 0.00 -1.24 -13.96; N 0.00 0.96 -14.29; Ta -2.94 -1.24 -13.96; Ta 2.94 -1.24 -13.96; N 2.94 0.96 -14.29; N -2.94 0.96 -14.29; Ta 0.00 4.61 -13.96; N 0.00 -4.88 -14.29"}, "run_times": ["relaxations with the learned potential PET-MAD, which propose the guest's sites, 3 runs (128 to 176 atoms): 117 to 162 s each on 16 vCPUs (AMD EPYC, Intel Xeon).", "r²SCAN relaxation, 2 runs (128 atoms): 329 to 571 s each on 8 vCPUs (Intel Xeon).", "r²SCAN single point, with a search for lower electronic states, in the DFT code, 8 runs (128 to 176 atoms): 715 to 5,046 s each on 16 vCPUs (AMD EPYC, Intel Xeon).", "PBEsol stresses of the perfect crystal, for its lattice, in the DFT code (2 atoms): 7 s on 16 vCPUs (AMD EPYC).", "PBEsol single point, with a search for lower electronic states, in the DFT code, 2 runs (128 atoms): 342 to 375 s each on 16 vCPUs (AMD EPYC, Intel Xeon).", "RPBE stresses of the perfect crystal, for its lattice, in the DFT code (2 atoms): 10 s on 16 vCPUs (AMD EPYC).", "RPBE single point, with a search for lower electronic states, in the DFT code, 2 runs (128 atoms): 832 to 957 s each on 16 vCPUs (Intel Xeon).", "r²SCAN relaxation, in which at least one calculation stopped for want of memory, 7 runs: 295 to 790 s each on 8 vCPUs (AMD EPYC, Intel Xeon).", "r²SCAN relaxation, 6 runs (176 atoms): 361 to 2,157 s each on 16 vCPUs (AMD EPYC, Intel Xeon).", "r²SCAN relaxation, 7 runs (176 atoms): 19 to 73 s each on one H100.", "PBEsol single point, with a search for lower electronic states, in the DFT code, 5 runs (176 atoms): 38 to 155 s each on one H100.", "RPBE single point, with a search for lower electronic states, in the DFT code, 5 runs (176 atoms): 39 to 137 s each on one H100.", "r²SCAN single point, with a search for lower electronic states, in the DFT code, 3 runs (176 atoms): 136 to 206 s each on one H100."]}